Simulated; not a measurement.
{"formula": "K3CuCd2F9", "space_group": "C2/m", "property": "refractive index and optical absorption", "method": {"name": "r²SCAN by independent particles, moved to HSE06's gap, without excitons, local fields, phonons or spin–orbit coupling", "program": "dft", "known_error": "We have no test on magnets, and in our tests on 54 other crystals with direct gaps over 1.2 eV, it missed the refractive index measured below the gap by 3% on average."}, "notes": ["The onsets share the error of HSE06's gap. In our tests on 44 magnetic insulators of 3d metals, HSE06 missed the measured gap, mostly an edge of absorption, by 0.7 eV on average, and was usually too wide.", "The remaining notes are on the crystal's structure and ground state.", "r²SCAN can choose the wrong magnetic order, or give one to a crystal that really has none."], "caution": "Some of these results are doubtful; see the notes after them.", "values": {"refractive_index_at_long_wavelengths": 1.46, "electronic_permittivity": 2.12, "refractive_index_at_589_nm": 1.47, "birefringence_at_long_wavelengths": 0.009, "birefringence_at_589_nm": 0.009, "abbe_number": 80, "onset_of_direct_absorption_at_1_per_μm_eV": 5.2, "onset_above_band_gap_eV": 1.12, "onset_of_direct_absorption_at_10_per_μm_eV": 6.61, "direct_absorption_at_589_nm_per_μm": 0, "efficiency_of_an_ideal_solar_cell_0.5_μm_thick_by_direct_absorption_percent": 0.0}, "structure": {"cell": {"a": 10.344, "b": 6.036, "c": 7.371, "beta": 92.12}, "sites": [["K", "2a", 0, 0, 0], ["K", "4i", 0.3388, 0, 0.3259], ["Cu", "2c", 0, 0, 0.5], ["Cd", "4i", 0.3269, 0, 0.8163], ["F", "2b", 0, 0.5, 0], ["F", "4e", 0.25, 0.25, 0], ["F", "4i", 0.126, 0, 0.6902], ["F", "8j", 0.104, 0.2438, 0.3655]], "relaxed_in": "r²SCAN", "starting_structure": "a calculated one from the Alexandria database"}, "ground_state": {"method": "r²SCAN", "program": "dft", "energy_above_hull_meV_per_atom": 26, "magnetic_order": "antiferromagnetic"}, "notes_on_the_results": {"notes": ["Every transition is moved up by 3.11 eV, which makes the least direct gap 4.13 eV, as in HSE06. The band gap in HSE06 is 4.09 eV, and without phonons nothing is absorbed between the two.", "The transition across r²SCAN's least direct gap is forbidden or nearly so: its Kane energy 2|p|²/m is under 0.01 eV. No transition at that point up to 3.0 eV higher has a mean Kane energy of 1 eV.", "Direct absorption that is under 1 per μm, but can still matter in a thick piece, begins at the least direct gap of 4.13 eV.", "Some polarisation reaches 1 per μm at 4.89 eV, but from 5.36 to 5.72 eV none does, and only at 5.77 eV do they all. The first polarisation lies along b and the last at 14° from c, 90° apart. In between, the strongest absorption falls back to 0.00 per μm, at 5.49 eV.", "Up to 11 eV, the mean ε₂, smoothed by 0.1 eV, has peaks of 0.17 at 5.8 eV, 0.39 at 6.7 eV, 0.47 at 7.5 eV and 0.89 at 9.5 eV.", "The shift exceeds the gap that it corrects, so the strength of the absorption near the edge is uncertain. Where that absorption is strong, the index is uncertain too, even at long wavelengths. In a magnet one shift for all transitions is crude, and those within an ion's own shell, which colour many such crystals, are missing.", "A weaker band lies below the main absorption, and the onset at 1 per μm may be either's.", "The remaining notes are on the crystal's structure and ground state.", "The crystal's relaxation began in space group P-3m1 with 15 atoms in the primitive cell, and didn't keep that symmetry.", "Without a U, the gap in r²SCAN of a compound with moments on an open d shell can be several times too narrow."]}, "run_times": {"this_property": ["HSE06 single point with band energies (30 atoms, 24 k-points, bands at 4 k-points, spin-polarised): 2.2 min on 32 vCPUs (Intel Xeon).", "r²SCAN single point with independent-particle optics (30 atoms, 96 k-points, 48-point k-mesh for the optics, 245 bands, k·p interpolation between the k-points, spin-polarised): 2.6 min on 16 vCPUs (Intel Xeon).", "r²SCAN single point with independent-particle optics (30 atoms, 96 k-points, 1 k-point for the optics, 40 empty bands, spin-polarised): 58 s on 16 vCPUs (Intel Xeon).", "Together these used 2.1 vCPU-hours."]}}